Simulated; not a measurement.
{"material": "amorphous SiO₂/largely crystalline HfO₂ with an oxide layer of Ca, at 3.6×10¹⁴ cations/cm²", "family": "thinner and thicker dipole layers between amorphous silica and largely crystalline hafnia", "design": {"dopant": "Ca", "codopant": null, "share": 50, "cations": 4}, "added_cations_1e14_per_cm2": {"Ca": 3.63}, "method": "Learned potentials made this structure. NEP89 quenched the two films, and PET-MAD relaxed them, and then, with every mass set to 25 u, melted the middle of the stack at 5000 K, held it at 3200 K for 4.5 ps, cooled it to 1400 K in 9 ps and then to 100 K, and relaxed it. r²SCAN at 500 eV (PAW, Γ point, dipole correction) then relaxed it for up to 12 steps, towards 0.12 eV/Å. Atoms tagged 0 stayed where the potentials put them, and those tagged 2 moved as one body. The undoped stacks' and crystalline oxides' values were calculated beforehand in the DFT code, with the same PAW files. A threshold shift is the vacuum step of a blank, which is the same stack with a layer of HfO₂, less this stack's. The blank's layer has as many cations as this one. What HSE06 adds to the blank is taken from a blank with eight. No cell was tested for whether bonds still join the silica to the hafnia.", "check_against_measurements": "At this dose the method failed its check. With La, Al and Y, mean shifts from the blank were 0.165 V off, where predicting no shift gives 0.166, though the three came out in the measured order. From the stack with no layer, which wasn't the check's zero, they were 0.05 V off. The measured values were interpolated or scaled from other doses, and the other elements and quantities are unchecked at this one. No measured shift was compared for Ca.", "limits": "There is no silicon channel, gate metal or fixed charge, and the layer was put at the interface by hand. The potentials have no explicit long-range electrostatics. PET-MAD's energies favour large dipoles more than r²SCAN's do, so it probably exaggerates differences between layers. The slab's free faces can set its gap. The melt's height is fixed by an assumed volume for each oxide, which the added thickness mostly repeats.", "note": "This is one small glass. Its step scatters from glass to glass by 0.6 to 1.2 V, depending on the layer, so only the mean of many is a prediction. A state's shares are as the DFT code divides it among the atoms, and another division would give other shares.", "zero_of_the_shifts": "The blank only adds HfO₂ to HfO₂, which should shift nothing, yet its vacuum step lies 0.21 ± 0.05 V from that of the stack with no layer, for an unknown cause. So the zero of these shifts is unsure by about that much, and those from the blank were mostly more negative than the measured ones.", "threshold_shift_of_all_cells_V": {"mean": -0.455, "standard_error": 0.08, "cells": 128, "mean_from_the_stack_with_no_layer": -0.241}, "r2SCAN": {"vacuum_step_hafnia_less_silica_eV": -1.645, "slab_gap_eV": 3.963, "highest_filled_state_shares": {"O": 0.94, "Si": 0.04, "Hf": 0.0, "Ca": 0.02}, "lowest_empty_state_shares": {"O": 0.39, "Si": 0.0, "Hf": 0.61, "Ca": 0.0}, "threshold_shift_V": 0.29, "largest_force_left_eV_per_angstrom": 0.05, "dopants": {"Ca": {"effective_coordination_number": 5.38, "oxygen_bond_angstrom": 2.363, "share_of_its_oxygens_on_Si": 0.35, "share_of_its_oxygens_on_Hf": 0.9}}, "Si_O_Si_bridges": 42, "oxygens_on_one_Si": 12, "O_O_bonds": 0}, "structure_from_the_learned_potentials": {"cell_angstrom": [10.5, 10.5, 28.0], "elements": "O O O O O O Si Si O Si Si O Si Si O O O Si O O O O O Si O Si O O O O O O Si O O Si Si Si O Si O O O O Si O O O Si O O Si Si Si O Si O O O Si O Si O O O Si O O O Si O O O Hf O Hf O O Hf O O O O O Hf Hf O O O O O O Hf O Hf O O O O Hf O O O O O O Hf Hf Hf Hf O O Hf O O O Hf Hf O O O Hf O O O Hf Hf Hf O Hf O O O Hf Hf O O Hf O O O O O Hf Ca O Ca Ca O O Ca O", "tags": "01001011010111000000111110000110010111011001010100001110001000111111111121122112221212221211211211112221111212112222212221212222212112111211211111111111", "positions_angstrom": [[6.141, 8.973, 7.553], [0.068, 2.551, 18.318], [9.391, 1.949, 9.313], [10.166, 5.298, 6.507], [0.86, 7.809, 10.185], [6.963, 2.756, 8.666], [8.315, 3.186, 9.434], [1.11, 7.866, 14.215], [1.742, 6.793, 5.735], [4.742, 8.578, 10.584], [8.683, 5.002, 7.113], [8.512, 0.59, 11.335], [8.629, 1.081, 15.776], [3.651, 9.575, 13.342], [5.403, 3.307, 6.708], [3.148, 7.397, 7.912], [1.824, 9.548, 8.236], [3.17, 6.574, 6.507], [3.683, 3.306, 8.686], [4.172, 9.455, 9.302], [3.518, 2.216, 11.066], [7.53, 2.143, 13.298], [8.819, 7.699, 10.964], [3.261, 3.552, 10.238], [4.34, 7.07, 10.23], [0.199, 6.823, 6.257], [8.494, 9.266, 6.829], [4.538, 7.1, 5.779], [6.724, 8.22, 5.258], [1.677, 3.885, 10.466], [1.566, 5.2, 17.166], [7.877, 6.436, 6.892], [0.592, 8.653, 8.823], [1.706, 4.802, 12.891], [10.077, 9.801, 9.306], [9.013, 0.418, 9.783], [10.326, 7.217, 11.293], [4.412, 1.664, 12.263], [7.638, 0.006, 9.067], [7.302, 7.414, 11.573], [3.261, 0.58, 12.836], [3.407, 5.007, 6.759], [8.854, 4.558, 8.686], [10.334, 5.607, 11.199], [5.357, 8.448, 6.196], [7.436, 7.278, 13.142], [4.016, 9.436, 6.538], [4.781, 9.746, 14.463], [8.147, 7.855, 6.047], [7.968, 3.675, 6.428], [6.979, 1.038, 6.72], [7.304, 10.127, 7.541], [0.71, 4.348, 11.698], [5.236, 5.752, 10.162], [5.834, 1.154, 11.598], [4.506, 4.257, 7.674], [0.11, 7.644, 7.659], [5.345, 5.358, 8.588], [6.326, 8.616, 10.952], [3.329, 9.028, 7.987], [9.567, 7.525, 5.279], [6.842, 2.643, 7.056], [7.745, 3.109, 10.96], [0.023, 8.363, 15.307], [3.938, 8.804, 11.981], [7.379, 1.706, 11.769], [4.314, 4.618, 10.87], [3.428, 1.234, 15.802], [6.668, 6.042, 10.852], [1.309, 4.934, 14.457], [0.351, 7.649, 12.791], [10.171, 3.344, 12.445], [10.44, 3.612, 22.74], [1.591, 6.559, 18.623], [7.12, 0.044, 19.063], [10.438, 10.303, 21.215], [5.189, 9.184, 20.928], [6.959, 5.268, 19.008], [5.301, 6.513, 18.561], [5.188, 6.462, 20.728], [5.189, 3.933, 20.918], [6.936, 3.613, 22.738], [5.376, 0.167, 17.16], [8.688, 9.188, 20.922], [5.137, 1.549, 18.55], [6.938, 5.051, 21.209], [10.441, 6.419, 22.68], [10.436, 1.169, 22.692], [8.598, 2.6, 16.531], [1.687, 9.183, 20.923], [3.354, 2.551, 18.447], [5.523, 2.684, 16.619], [1.688, 7.71, 22.312], [3.427, 0.054, 19.067], [5.26, 1.221, 15.177], [8.689, 3.938, 20.926], [9.041, 0.159, 17.064], [3.455, 5.757, 19.037], [5.138, 8.076, 17.317], [6.793, 9.202, 17.546], [5.196, 1.212, 20.731], [8.688, 6.465, 20.726], [3.435, 8.859, 22.742], [6.936, 7.83, 19.041], [4.786, 2.436, 13.615], [7.238, 0.417, 15.392], [6.954, 4.085, 16.999], [1.688, 2.464, 22.317], [8.599, 6.714, 18.65], [5.188, 7.712, 22.315], [10.369, 5.24, 19.05], [7.042, 2.589, 18.635], [10.44, 5.049, 21.209], [3.439, 6.416, 22.684], [1.693, 6.46, 20.726], [10.437, 8.86, 22.739], [3.438, 10.297, 21.214], [0.061, 9.102, 17.266], [6.938, 6.419, 22.683], [6.939, 8.861, 22.741], [8.689, 1.217, 20.731], [1.794, 1.193, 18.595], [1.69, 3.931, 20.922], [8.427, 8.081, 16.974], [3.44, 3.61, 22.739], [3.439, 5.049, 21.209], [8.688, 7.715, 22.311], [5.19, 2.465, 22.313], [3.441, 1.168, 22.683], [8.757, 1.454, 18.687], [1.684, 1.21, 20.734], [1.889, 8.11, 17.453], [1.834, 3.602, 15.208], [6.939, 10.303, 21.216], [8.908, 3.322, 14.036], [10.451, 0.041, 19.127], [5.381, 5.315, 16.951], [8.689, 2.465, 22.317], [9.76, 1.476, 14.684], [8.718, 5.342, 17.12], [6.943, 1.17, 22.691], [10.321, 7.771, 18.787], [7.527, 4.428, 14.997], [10.394, 4.22, 17.204], [3.454, 9.492, 16.613], [10.201, 4.872, 14.9], [1.638, 1.366, 14.645], [3.541, 3.935, 16.666], [1.803, 6.479, 14.737], [1.321, 0.184, 16.904], [8.438, 6.716, 14.959], [2.289, 9.022, 14.114]]}, "structure_after_r2SCAN": {"cell_angstrom": [10.5, 10.5, 28.0], "elements": "O O O O O O Si Si O Si Si O Si Si O O O Si O O O O O Si O Si O O O O O O Si O O Si Si Si O Si O O O O Si O O O Si O O Si Si Si O Si O O O Si O Si O O O Si O O O Si O O O Hf O Hf O O Hf O O O O O Hf Hf O O O O O O Hf O Hf O O O O Hf O O O O O O Hf Hf Hf Hf O O Hf O O O Hf Hf O O O Hf O O O Hf Hf Hf O Hf O O O Hf Hf O O Hf O O O O O Hf Ca O Ca Ca O O Ca O", "tags": "01001011010111000000111110000110010111011001010100001110001000111111111121122112221212221211211211112221111212112222212221212222212112111211211111111111", "positions_angstrom": [[6.141, 8.973, 7.553], [0.585, 2.668, 18.117], [9.391, 1.949, 9.313], [10.166, 5.298, 6.507], [0.962, 7.833, 10.168], [6.963, 2.756, 8.666], [8.317, 3.184, 9.44], [1.48, 7.884, 14.14], [1.742, 6.793, 5.735], [4.88, 8.594, 10.52], [8.683, 5.002, 7.113], [8.578, 0.587, 11.352], [9.085, 1.03, 15.642], [3.984, 9.653, 13.331], [5.403, 3.307, 6.708], [3.148, 7.397, 7.912], [1.824, 9.548, 8.236], [3.17, 6.574, 6.507], [3.683, 3.306, 8.686], [4.172, 9.455, 9.302], [3.622, 2.226, 11.092], [7.674, 2.111, 13.403], [8.967, 7.634, 10.966], [3.328, 3.541, 10.24], [4.411, 7.084, 10.264], [0.199, 6.823, 6.257], [8.494, 9.266, 6.829], [4.538, 7.1, 5.779], [6.724, 8.22, 5.258], [1.734, 3.848, 10.39], [2.147, 5.416, 17.039], [7.877, 6.436, 6.892], [0.592, 8.653, 8.823], [1.983, 4.465, 12.847], [10.077, 9.801, 9.306], [9.019, 0.417, 9.782], [10.495, 7.259, 11.331], [4.554, 1.757, 12.297], [7.638, 0.006, 9.067], [7.417, 7.388, 11.51], [3.464, 0.645, 12.917], [3.407, 5.007, 6.759], [8.854, 4.558, 8.686], [10.596, 5.658, 11.365], [5.357, 8.448, 6.196], [7.526, 7.303, 13.084], [4.016, 9.436, 6.538], [5.168, 9.881, 14.387], [8.147, 7.855, 6.047], [7.968, 3.675, 6.428], [6.979, 1.038, 6.72], [7.304, 10.127, 7.541], [0.855, 4.279, 11.678], [5.29, 5.752, 10.164], [5.957, 1.168, 11.666], [4.506, 4.257, 7.674], [0.11, 7.644, 7.659], [5.345, 5.358, 8.588], [6.485, 8.577, 10.802], [3.329, 9.028, 7.987], [9.567, 7.525, 5.279], [6.842, 2.643, 7.056], [7.789, 3.112, 10.988], [0.5, 8.371, 15.315], [4.208, 8.926, 11.949], [7.495, 1.723, 11.836], [4.367, 4.621, 10.872], [3.949, 1.414, 15.78], [6.748, 6.015, 10.818], [1.615, 4.891, 14.353], [0.561, 7.791, 12.788], [10.24, 3.331, 12.352], [11.018, 3.78, 22.644], [2.156, 6.699, 18.541], [7.693, 0.175, 18.959], [11.017, 10.47, 21.118], [5.767, 9.352, 20.831], [7.512, 5.407, 18.919], [5.853, 6.655, 18.464], [5.766, 6.63, 20.632], [5.768, 4.1, 20.822], [7.515, 3.781, 22.641], [5.893, 0.298, 17.084], [9.267, 9.355, 20.826], [5.662, 1.692, 18.446], [7.517, 5.219, 21.112], [11.019, 6.586, 22.584], [11.015, 1.337, 22.595], [8.966, 2.613, 16.236], [2.266, 9.35, 20.827], [3.892, 2.72, 18.34], [6.062, 2.782, 16.518], [2.266, 7.878, 22.216], [3.986, 0.224, 18.966], [5.764, 1.331, 15.079], [9.268, 4.105, 20.83], [9.592, 0.245, 16.983], [4.018, 5.914, 18.972], [5.699, 8.193, 17.193], [7.34, 9.336, 17.424], [5.775, 1.379, 20.634], [9.267, 6.633, 20.629], [4.014, 9.026, 22.646], [7.492, 7.968, 18.944], [4.977, 2.583, 13.598], [7.702, 0.267, 15.389], [7.478, 4.201, 16.946], [2.267, 2.631, 22.22], [9.142, 6.827, 18.529], [5.766, 7.879, 22.218], [10.968, 5.37, 18.945], [7.618, 2.72, 18.532], [11.019, 5.217, 21.112], [4.018, 6.584, 22.588], [2.271, 6.628, 20.63], [11.015, 9.028, 22.643], [4.017, 10.464, 21.118], [0.614, 9.208, 17.2], [7.516, 6.587, 22.587], [7.517, 9.028, 22.644], [9.268, 1.385, 20.635], [2.346, 1.35, 18.491], [2.269, 4.098, 20.826], [8.928, 8.141, 16.866], [4.018, 3.778, 22.643], [4.018, 5.216, 21.113], [9.266, 7.883, 22.214], [5.768, 2.633, 22.217], [4.02, 1.336, 22.587], [9.299, 1.559, 18.592], [2.263, 1.378, 20.637], [2.451, 8.268, 17.408], [2.048, 3.654, 15.335], [7.517, 10.471, 21.119], [9.156, 3.321, 14.053], [11.026, 0.2, 19.039], [5.895, 5.404, 16.901], [9.267, 2.632, 22.221], [10.165, 1.403, 14.505], [9.267, 5.389, 17.033], [7.521, 1.338, 22.595], [10.856, 7.899, 18.706], [7.886, 4.575, 14.921], [11.012, 4.366, 17.058], [4.0, 9.617, 16.568], [10.521, 4.903, 14.76], [2.043, 1.409, 14.7], [4.076, 4.002, 16.46], [2.154, 6.429, 14.467], [1.864, 0.298, 16.82], [8.729, 6.794, 14.82], [2.7, 8.983, 14.11]]}, "run_times": ["melt and quench of 2 cells with the learned potential PET-MAD, 64 runs (152 atoms): 1,801 to 5,402 s each on 4 vCPUs (AMD EPYC, Intel Xeon).", "r²SCAN relaxation, 128 runs (152 atoms): 85 to 883 s each on 16 vCPUs (AMD EPYC, Intel Xeon).", "HSE06 single point, 4 runs (152 atoms): 352 to 643 s each on 16 vCPUs (AMD EPYC, Intel Xeon)."]}